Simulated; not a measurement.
{"material": "amorphous SiO₂/largely crystalline HfO₂ with an oxide layer of 75% Ti and 25% Eu", "family": "dipole layers between amorphous silica and largely crystalline hafnia", "design": {"dopant": "Eu", "codopant": "Ti", "share": 75}, "added_cations_1e14_per_cm2": {"Eu": 1.81, "Ti": 5.44}, "method": "Learned potentials made this structure. NEP89 quenched the two films, and PET-MAD relaxed them, and then, with every mass set to 25 u, melted the middle of the stack at 5000 K, held it at 3200 K for 4.5 ps, cooled it to 1400 K in 9 ps and then to 100 K, and relaxed it. r²SCAN in VASP at 420 eV (PAW, Γ point, dipole correction) then relaxed it for up to 12 steps, towards 0.12 eV/Å. Atoms tagged 0 stayed where the potentials put them, and those tagged 2 moved as one body. A threshold shift is the vacuum step of a blank, which is the same stack with a layer of HfO₂, less this stack's. The learned potential is poor for open 4f shells, so it melted Y in place of Eu, and only the DFT relaxation tells the two apart. There Eu is trivalent, with its 4f electrons held in the core, so their levels are left out of the gap. Our DFT code has no PAW file of Eu, Gd or Yb with 4f in the core, so VASP calculated these cells. The undoped ones are our DFT code's.", "check_against_measurements": "This method missed its check: for six elements, differences between mean shifts were 0.32 V off, where 0.25 was allowed and predicting no change gives 0.44. That supports a large change's direction, and not its size. The other quantities are unchecked. No measured shift was compared for Eu. Measured with Ti alone, in other stacks: about +0.25 V for 1 nm of its oxide (Maeng et al., Applied Physics Letters 96, 082905, 2010).", "limits": "There is no silicon channel, gate metal or fixed charge, and the layer was put at the interface by hand. The potentials have no explicit long-range electrostatics. PET-MAD's energies favour large dipoles more than r²SCAN's do, so it probably exaggerates differences between layers. The slab's free faces can set its gap. The melt's height is fixed by an assumed volume for each oxide, which the added thickness mostly repeats.", "note": "This is one small glass. Its step scatters from glass to glass by 0.6 to 1.2 V, depending on the layer, so only the mean of many is a prediction. A state's shares are of its weight inside VASP's PAW spheres, and another division would give other shares.", "zero_of_the_shifts": "The blank only adds HfO₂ to HfO₂, which should shift nothing, yet its vacuum step lies 0.26 ± 0.05 V from that of the stack with no layer, for an unknown cause. So the zero of these shifts is unsure by about that much, and those from the blank were mostly more negative than the measured ones. This layer's mean shift is negative from the blank and positive from the stack with no layer, so the calculation doesn't show which way it moves a threshold.", "threshold_shift_of_all_cells_V": {"mean": -0.197, "standard_error": 0.057, "cells": 125, "mean_from_the_stack_with_no_layer": 0.061}, "r2SCAN": {"vacuum_step_hafnia_less_silica_eV": -2.185, "slab_gap_eV": 3.403, "highest_filled_state_shares": {"Si": 0.01, "O": 0.87, "Hf": 0.01, "Ti": 0.01, "Eu": 0.1}, "lowest_empty_state_shares": {"Si": 0.0, "O": 0.1, "Hf": 0.09, "Ti": 0.8, "Eu": 0.0}, "threshold_shift_V": 0.407, "largest_force_left_eV_per_angstrom": 0.08, "dopants": {"Eu": {"effective_coordination_number": 5.53, "oxygen_bond_angstrom": 2.321, "share_of_its_oxygens_on_Si": 0.25, "share_of_its_oxygens_on_Hf": 0.67}, "Ti": {"effective_coordination_number": 4.2, "oxygen_bond_angstrom": 1.861, "share_of_its_oxygens_on_Si": 0.45, "share_of_its_oxygens_on_Hf": 0.36}}, "Si_O_Si_bridges": 40, "oxygens_on_one_Si": 16, "O_O_bonds": 0}, "structure_from_the_learned_potentials": {"cell_angstrom": [10.5, 10.5, 29.0], "elements": "Si O O Si O O O O O O O O O O Si O O O O Si O Si O Si O O O Si O O Si O Si Si O O O O O Si O O Si Si Si Si Si O O O O O O Si Si O O O Si Si Si Si O O O O O O Si Si O O O O O Hf O O Hf Hf O O O Hf Hf O Hf O Hf O O Hf O O O O O O O O O O Hf Hf O Hf O Hf Hf Hf O O Hf O O O O O O O O Hf O O O O O O Hf O O Hf O Hf Hf O Hf O Hf Hf Hf O O O Ti Eu O Eu O Ti O Ti O O O O Ti O Ti O O O O O O Ti O", "tags": "01100000110010110111111101010010011001101110101111100110110000110000011012222112121222122211122222122121112111112111221112112121122211112221212211111111111111111111111", "positions_angstrom": [[5.218, 5.362, 7.98], [1.715, 6.512, 11.67], [8.206, 1.28, 10.714], [4.324, 3.213, 6.092], [1.137, 1.319, 5.907], [6.629, 0.207, 6.11], [0.399, 10.289, 8.062], [4.559, 6.758, 7.422], [2.574, 4.722, 9.819], [4.084, 2.548, 11.843], [2.836, 3.386, 5.45], [2.194, 7.564, 6.637], [0.812, 8.258, 9.963], [7.838, 1.337, 8.227], [1.619, 3.477, 9.29], [9.405, 6.06, 9.997], [4.456, 1.588, 6.22], [9.083, 9.468, 9.729], [5.487, 8.641, 13.172], [4.891, 9.008, 14.666], [5.584, 5.411, 9.533], [4.397, 9.827, 9.404], [1.773, 1.933, 13.118], [4.948, 1.504, 10.997], [0.028, 6.51, 5.489], [9.973, 0.156, 12.102], [10.154, 7.907, 7.642], [9.795, 7.797, 15.88], [5.563, 3.87, 5.216], [4.366, 4.037, 7.514], [2.792, 5.387, 11.344], [4.326, 9.26, 6.269], [7.028, 4.199, 5.917], [9.316, 4.748, 9.073], [8.512, 7.522, 14.929], [3.38, 8.829, 8.634], [7.637, 2.713, 6.126], [5.356, 9.015, 10.446], [3.814, 0.549, 10.289], [1.472, 2.885, 6.186], [0.028, 0.981, 14.893], [7.624, 9.405, 11.899], [5.997, 9.47, 11.884], [0.607, 7.782, 6.319], [1.458, 5.541, 16.439], [0.201, 0.11, 6.44], [8.762, 10.294, 11.086], [6.837, 6.853, 11.426], [5.533, 10.362, 15.204], [2.694, 6.542, 16.568], [2.151, 2.171, 18.709], [1.792, 2.91, 7.778], [9.182, 0.542, 6.129], [5.86, 5.579, 11.138], [7.531, 2.188, 9.564], [9.522, 5.233, 7.539], [6.572, 4.276, 11.85], [1.824, 2.331, 10.439], [10.381, 8.952, 8.875], [7.81, 1.194, 6.625], [5.103, 0.162, 6.662], [3.623, 8.076, 7.208], [8.077, 3.71, 9.36], [5.943, 2.225, 9.948], [5.194, 0.178, 8.269], [0.514, 9.245, 5.605], [6.644, 5.122, 7.212], [0.252, 3.848, 5.713], [9.777, 5.136, 5.951], [2.486, 2.681, 11.859], [4.312, 5.802, 11.65], [8.309, 4.967, 5.23], [8.791, 3.245, 19.023], [5.377, 8.418, 21.96], [5.378, 5.7, 21.775], [1.88, 6.954, 23.357], [1.879, 5.7, 21.775], [3.108, 9.412, 17.431], [8.809, 5.342, 19.471], [5.375, 1.698, 23.349], [8.764, 0.146, 18.472], [3.625, 0.406, 23.713], [3.514, 10.038, 20.154], [7.126, 9.536, 22.246], [0.127, 4.291, 22.263], [1.874, 3.174, 21.967], [5.633, 6.613, 19.745], [7.124, 2.846, 23.783], [8.874, 1.699, 23.351], [8.877, 3.177, 21.97], [6.287, 3.437, 17.438], [9.571, 0.334, 16.584], [7.834, 1.403, 16.282], [7.126, 8.1, 23.779], [1.87, 0.45, 21.762], [8.881, 5.705, 21.782], [8.874, 0.452, 21.762], [1.879, 8.421, 21.959], [0.142, 9.524, 20.138], [0.125, 2.845, 23.784], [5.375, 0.448, 21.761], [7.794, 4.12, 15.166], [3.627, 4.288, 22.256], [1.694, 0.321, 19.447], [8.455, 5.349, 17.523], [5.468, 3.259, 19.248], [3.628, 8.102, 23.778], [1.624, 6.021, 19.674], [2.05, 10.061, 15.903], [8.286, 3.296, 16.9], [7.65, 7.103, 19.652], [6.646, 1.83, 20.037], [5.378, 6.952, 23.358], [4.88, 1.374, 18.311], [3.926, 4.29, 20.071], [5.49, 6.094, 17.884], [7.124, 0.404, 23.718], [3.63, 5.657, 23.73], [6.845, 5.962, 13.828], [3.365, 6.947, 19.36], [10.189, 2.408, 17.128], [3.628, 9.537, 22.242], [6.855, 4.678, 20.073], [5.285, 7.79, 15.73], [7.128, 5.657, 23.736], [0.148, 6.429, 16.069], [8.878, 8.423, 21.968], [10.341, 6.937, 19.429], [8.595, 1.403, 19.948], [5.377, 3.173, 21.964], [0.135, 5.658, 23.739], [1.874, 1.698, 23.35], [7.324, 9.74, 20.204], [5.405, 10.45, 19.593], [4.066, 7.671, 17.429], [3.266, 9.115, 14.646], [0.129, 9.539, 22.244], [0.122, 0.404, 23.719], [8.88, 6.956, 23.364], [8.983, 8.659, 19.273], [7.127, 4.291, 22.261], [0.14, 1.68, 19.961], [3.625, 2.846, 23.779], [0.132, 8.102, 23.778], [7.833, 4.311, 13.243], [6.94, 6.16, 15.976], [0.233, 4.448, 20.147], [5.376, 1.714, 16.131], [9.106, 8.461, 17.254], [0.058, 7.014, 11.107], [1.667, 4.274, 15.467], [2.686, 2.922, 14.756], [5.417, 8.538, 18.865], [4.348, 3.289, 14.853], [1.279, 4.886, 17.968], [9.085, 2.801, 13.117], [10.319, 1.542, 13.222], [9.666, 7.907, 12.318], [0.592, 3.005, 18.68], [5.699, 0.559, 12.068], [0.221, 9.074, 15.491], [2.323, 4.202, 12.388], [2.856, 1.406, 15.759], [0.085, 3.843, 9.47], [0.82, 0.03, 17.608], [8.007, 7.097, 12.878], [9.012, 5.532, 12.669]]}, "structure_after_r2SCAN": {"cell_angstrom": [10.5, 10.5, 29.0], "elements": "Si O O Si O O O O O O O O O O Si O O O O Si O Si O Si O O O Si O O Si O Si Si O O O O O Si O O Si Si Si Si Si O O O O O O Si Si O O O Si Si Si Si O O O O O O Si Si O O O O O Hf O O Hf Hf O O O Hf Hf O Hf O Hf O O Hf O O O O O O O O O O Hf Hf O Hf O Hf Hf Hf O O Hf O O O O O O O O Hf O O O O O O Hf O O Hf O Hf Hf O Hf O Hf Hf Hf O O O Ti Eu O Eu O Ti O Ti O O O O Ti O Ti O O O O O O Ti O", "tags": "01100000110010110111111101010010011001101110101111100110110000110000011012222112121222122211122222122121112111112111221112112121122211112221212211111111111111111111111", "positions_angstrom": [[5.218, 5.362, 7.98], [1.695, 6.478, 11.706], [8.178, 1.239, 10.71], [4.324, 3.213, 6.092], [1.137, 1.319, 5.907], [6.629, 0.207, 6.11], [0.399, 10.289, 8.062], [4.559, 6.758, 7.422], [2.516, 4.682, 9.844], [4.017, 2.49, 11.873], [2.836, 3.386, 5.45], [2.194, 7.564, 6.637], [0.826, 8.301, 9.984], [7.838, 1.337, 8.227], [1.586, 3.43, 9.291], [9.443, 6.003, 10.03], [4.456, 1.588, 6.22], [9.055, 9.412, 9.727], [5.312, 8.575, 13.124], [4.598, 8.894, 14.582], [5.527, 5.376, 9.537], [4.396, 9.821, 9.394], [1.661, 1.841, 13.091], [4.914, 1.475, 11.014], [0.028, 6.51, 5.489], [9.906, 0.034, 12.111], [10.154, 7.907, 7.642], [9.46, 7.663, 15.855], [5.563, 3.87, 5.216], [4.366, 4.037, 7.514], [2.734, 5.319, 11.373], [4.326, 9.26, 6.269], [7.028, 4.199, 5.917], [9.307, 4.711, 9.067], [8.19, 7.411, 14.882], [3.38, 8.829, 8.634], [7.637, 2.713, 6.126], [5.349, 8.998, 10.427], [3.791, 0.524, 10.287], [1.472, 2.885, 6.186], [-0.027, 0.815, 14.938], [7.551, 9.359, 11.894], [5.926, 9.425, 11.894], [0.607, 7.782, 6.319], [1.078, 5.388, 16.391], [0.201, 0.11, 6.44], [8.686, 10.238, 11.076], [6.796, 6.742, 11.413], [5.314, 10.168, 15.213], [2.32, 6.381, 16.481], [1.784, 2.038, 18.724], [1.792, 2.91, 7.778], [9.182, 0.542, 6.129], [5.793, 5.484, 11.138], [7.503, 2.171, 9.566], [9.522, 5.233, 7.539], [6.482, 4.133, 11.783], [1.794, 2.262, 10.419], [10.381, 8.952, 8.875], [7.81, 1.194, 6.625], [5.103, 0.162, 6.662], [3.623, 8.076, 7.208], [8.045, 3.699, 9.363], [5.914, 2.188, 9.964], [5.194, 0.178, 8.269], [0.514, 9.245, 5.605], [6.644, 5.122, 7.212], [0.252, 3.848, 5.713], [9.777, 5.136, 5.951], [2.416, 2.605, 11.856], [4.261, 5.696, 11.689], [8.309, 4.967, 5.23], [8.419, 3.089, 18.984], [4.961, 8.265, 21.878], [4.962, 5.546, 21.693], [1.464, 6.8, 23.275], [1.463, 5.547, 21.693], [2.787, 9.232, 17.23], [8.402, 5.195, 19.413], [4.959, 1.545, 23.266], [8.439, -0.008, 18.418], [3.209, 0.252, 23.631], [3.104, 9.885, 20.078], [6.71, 9.383, 22.164], [-0.289, 4.138, 22.181], [1.458, 3.02, 21.884], [5.225, 6.458, 19.675], [6.708, 2.692, 23.701], [8.458, 1.545, 23.269], [8.461, 3.023, 21.888], [5.969, 3.267, 17.456], [9.295, 0.201, 16.56], [7.576, 1.243, 16.234], [6.71, 7.947, 23.697], [1.454, 0.297, 21.68], [8.465, 5.551, 21.699], [8.458, 0.298, 21.68], [1.463, 8.267, 21.877], [-0.266, 9.378, 20.084], [-0.291, 2.692, 23.702], [4.959, 0.294, 21.679], [7.386, 3.877, 15.15], [3.211, 4.135, 22.173], [1.285, 0.198, 19.417], [8.113, 5.174, 17.47], [5.07, 3.084, 19.22], [3.212, 7.949, 23.696], [1.216, 5.892, 19.617], [1.728, 9.964, 15.755], [7.938, 3.124, 16.885], [7.241, 6.94, 19.568], [6.267, 1.669, 19.994], [4.962, 6.799, 23.276], [4.485, 1.234, 18.293], [3.526, 4.138, 20.018], [5.077, 5.922, 17.836], [6.708, 0.25, 23.636], [3.214, 5.504, 23.648], [6.631, 5.769, 13.742], [2.942, 6.793, 19.281], [9.846, 2.26, 17.101], [3.212, 9.383, 22.16], [6.458, 4.513, 20.019], [4.855, 7.621, 15.629], [6.712, 5.504, 23.654], [-0.23, 6.273, 16.028], [8.462, 8.27, 21.886], [9.929, 6.789, 19.398], [8.206, 1.249, 19.882], [4.961, 3.019, 21.882], [-0.281, 5.504, 23.656], [1.458, 1.545, 23.268], [6.918, 9.583, 20.126], [4.997, 10.282, 19.531], [3.682, 7.503, 17.343], [2.982, 9.135, 14.457], [-0.287, 9.385, 22.162], [-0.294, 0.25, 23.637], [8.464, 6.802, 23.282], [8.586, 8.5, 19.224], [6.711, 4.137, 22.178], [-0.258, 1.529, 19.922], [3.209, 2.693, 23.697], [-0.284, 7.948, 23.695], [7.624, 4.141, 13.262], [6.548, 5.974, 15.912], [-0.173, 4.314, 20.09], [5.052, 1.586, 16.066], [8.768, 8.29, 17.228], [0.073, 7.027, 11.087], [1.254, 4.108, 15.431], [2.386, 2.819, 14.763], [4.997, 8.37, 18.811], [4.038, 3.278, 14.866], [0.9, 4.756, 17.926], [8.939, 2.616, 13.212], [10.212, 1.412, 13.25], [9.574, 7.752, 12.354], [0.213, 2.878, 18.656], [5.648, 0.523, 12.096], [-0.1, 8.922, 15.466], [2.21, 4.124, 12.381], [2.625, 1.291, 15.739], [0.041, 3.756, 9.45], [0.53, -0.111, 17.562], [7.94, 6.91, 12.892], [8.897, 5.329, 12.791]]}, "run_times": ["melt and quench of 2 cells with the learned potential PET-MAD, 64 runs (167 atoms): 2,162 to 5,588 s each on 4 vCPUs (AMD EPYC, Intel Xeon).", "r²SCAN relaxation in VASP, 128 runs (167 atoms): 905 to 18,581 s each on 16 vCPUs (AMD EPYC, Intel Xeon).", "HSE06 single point in VASP, 4 runs (167 atoms): 1,545 to 2,309 s each on 16 vCPUs (AMD EPYC)."]}